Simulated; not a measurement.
{"formula": "V6CrSn", "space_group": "Pm-3", "property": "magnetic ground state among collinear orders", "method": {"name": "r²SCAN", "program": "dft", "known_error": "On metals of V to Ni other than oxides and halides in our tests, it told rightly whether a magnet has a net moment or is an antiferromagnet in 82 of 96, made strong magnets' net moments 14% too large on average, and gave moments to 13 of 22 that have no magnetic order. Its competing phases and elements may have used any of our builds. Put on one zero, their energies agreed within 0.13 meV per atom in nine of ten, but about one magnetic run in fifty ended in another state."}, "notes": ["The moments are spins alone, and a site's is that within a sphere whose radius is about 0.4 of its atom's shortest bond.", "The values with spin–orbit coupling rest on a further run, with no atom moved and the spins started along c. All the others leave it out.", "Moments that are too large can reverse the polarisation's sign, as they do in iron.", "r²SCAN puts the magnetic metals Cr, Fe and Co too low in energy beside many of their compounds, so one that has been made can seem unstable, most of all where that element is among its competing phases.", "In our tests r²SCAN made most magnetic metals' net moments too large, a few by over half. A weak moment can be several times too large, and even a large one may not be real."], "caution": "Some of these results are doubtful; see the notes after them.", "structure": {"cell": {"a": 4.835}, "sites": [["V", "6f", 0.2358, 0, 0.5], ["Cr", "1a", 0, 0, 0], ["Sn", "1b", 0.5, 0.5, 0.5]], "relaxed_in": "r²SCAN", "starting_structure": "a guess, made by putting other elements into a known structure and scaling its cell"}, "values": {"magnetic_order": "ferrimagnetic", "kind_of_order_is_decided_in_this_method": true, "net_moment_μB_per_formula_unit": 0.09, "magnetisation_T": 0.009, "site_moments_μB": {"V": 0.31, "Cr": -2.22}, "spin_polarisation_at_fermi_level_percent": -38, "with_spin_orbit": {"sizes_of_spin_moments_μB": {"V": 0.32, "Cr": 2.21}, "net_spin_moment_μB_per_formula_unit": 0.09}, "without_it_on_the_same_k_points": {"sizes_of_spin_moments_μB": {"V": 0.32, "Cr": 2.22}, "net_spin_moment_μB_per_formula_unit": 0.09}, "list_of_orders": [{"order": "parallel spins on Cr with V opposed", "energy_meV_per_magnetic_atom": 0}, {"order": "spins opposed in 1/3 of the Cr–Cr pairs at 4.83 Å (1.7 μB on Cr)", "energy_meV_per_magnetic_atom": 163}, {"order": "no moments", "energy_meV_per_magnetic_atom": 207}]}, "ground_state": {"method": "r²SCAN", "program": "dft", "energy_above_hull_meV_per_atom": 54}, "notes_on_the_results": {"notes": ["By their coarse meshes of k-points, the list's energies can be several meV off.", "The polarisation is averaged over about 0.1 eV, and is negative since it favours the minority spin.", "This is the lowest state found from 11 collinear starts. The list's distances and energies, per Cr, are from rougher runs with fewer k-points, on the structure relaxed from parallel spins. With the two compared states relaxed and with the full k-points, the best other state whose large spins aren't parallel lies 157 meV per Cr higher."]}}